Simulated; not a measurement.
{"formula": "Eu(NH3)2(BH4)2", "space_group": "Pbcn", "property": "electric field gradients and quadrupole couplings", "method": {"name": "r²SCAN+rVV10", "program": "dft", "known_error": "In our tests on 74 crystals, none a known magnet or with a U, 83 quadrupole couplings lay typically 10% from the measured ones, but small ones can be far off, and in four salts with nearly degenerate d orbitals Fe's Mössbauer splittings were mostly 1.6 to 3 times too large."}, "notes": ["The gradients are for atoms at rest. Vzz is the tensor's principal value of largest size. A coupling is the size of eQVzz/h, for the isotope's tabulated quadrupole moment Q (Stone, IAEA, INDC(NDS)-0833, 2021). A site's number counts its element's sites in the structure's order.", "Spin–orbit coupling is left out, which can move the gradients at and beside Eu. In our tests it moved some heavy elements' by next to nothing, and Bi's in Bi₂Se₃ by over half.", "We haven't compared a gradient at Eu with measurement, so the known error doesn't cover it.", "The gradients are those of the magnetic state, whose order, uneven filling of the orbitals or slight distortion can give a site a gradient or an asymmetry that the structure's symmetry forbids. Where it makes a site's atoms differ, the largest is given. An NQR line leaves out the hyperfine field of that order, which would split it.", "Our tests had no ²H, and no ¹⁴N in a molecule. Where water or a CH₃, NH₃ or NH₄ group turns, a measured coupling is an average, and can be far smaller.", "The remaining notes are on the crystal's structure and ground state.", "r²SCAN can make the volume of a compound of divalent Eu 5% too small.", "r²SCAN puts europium's filled 4f states too high, so the real gap may be much wider than r²SCAN's.", "r²SCAN+rVV10 can choose the wrong magnetic order, or give one to a crystal that really has none."], "caution": "Some of these results are doubtful; see the notes after them.", "values": {"sites": {"N": {"Vzz_1e21_V_per_m2": -7.15, "asymmetry": 0.05, "isotope": "14N", "quadrupole_coupling_size_MHz": 3.53, "highest_NQR_line_MHz": 2.7}, "H1": {"Vzz_1e21_V_per_m2": 1.81, "asymmetry": 0.1, "isotope": "2H", "quadrupole_coupling_size_MHz": 0.125, "highest_NQR_line_MHz": 0.097}, "H2": {"Vzz_1e21_V_per_m2": 1.74, "asymmetry": 0.09, "isotope": "2H", "quadrupole_coupling_size_MHz": 0.12, "highest_NQR_line_MHz": 0.093}, "H3": {"Vzz_1e21_V_per_m2": 3.49, "asymmetry": 0.1, "isotope": "2H", "quadrupole_coupling_size_MHz": 0.241, "highest_NQR_line_MHz": 0.187}, "H4": {"Vzz_1e21_V_per_m2": 1.71, "asymmetry": 0.17, "isotope": "2H", "quadrupole_coupling_size_MHz": 0.118, "highest_NQR_line_MHz": 0.094}, "H5": {"Vzz_1e21_V_per_m2": 3.56, "asymmetry": 0.11, "isotope": "2H", "quadrupole_coupling_size_MHz": 0.246, "highest_NQR_line_MHz": 0.191}, "H6": {"Vzz_1e21_V_per_m2": 3.65, "asymmetry": 0.1, "isotope": "2H", "quadrupole_coupling_size_MHz": 0.253, "highest_NQR_line_MHz": 0.195}, "H7": {"Vzz_1e21_V_per_m2": 1.69, "asymmetry": 0.19, "isotope": "2H", "quadrupole_coupling_size_MHz": 0.117, "highest_NQR_line_MHz": 0.093}, "Eu": {"Vzz_1e21_V_per_m2": -13.9, "asymmetry": 0.43, "isotope": "151Eu", "quadrupole_coupling_size_MHz": 303, "highest_NQR_line_MHz": 87.9}, "B": {"Vzz_1e21_V_per_m2": -0.188, "asymmetry": 0.81, "Vzz_axis": "at 14° to the line to its nearest atom, an H", "isotope": "11B", "quadrupole_coupling_size_MHz": 0.184, "highest_NQR_line_MHz": 0.102}}}, "structure": {"cell": {"a": 6.536, "b": 8.233, "c": 12.366}, "sites": [["N", "8d", 0.2555, 0.2432, 0.0823], ["H", "8d", 0.0941, 0.45, 0.3913], ["H", "8d", 0.1114, 0.0199, 0.394], ["H", "8d", 0.1052, 0.2955, 0.609], ["H", "8d", 0.1715, 0.3314, 0.8368], ["H", "8d", 0.2207, 0.1707, 0.0183], ["H", "8d", 0.2207, 0.1452, 0.5496], ["H", "8d", 0.2432, 0.0249, 0.7522], ["Eu", "4c", 0, 0.2409, 0.25], ["B", "8d", 0.2262, 0.4734, 0.8442]], "relaxed_in": "r²SCAN+rVV10", "starting_structure": "a guess, made by putting other elements into another crystal's structure, and relaxing or resizing it with learned potentials"}, "ground_state": {"method": "r²SCAN+rVV10", "program": "dft", "energy_above_hull_meV_per_atom": 0, "magnetic_order": "ferromagnetic", "kind_of_order_is_decided_in_this_method": false}, "notes_on_the_results": {"notes": ["By Löwdin's projections, B's p orbital along the axis of Vzz holds 0.97 electrons, and the two across it 0.91 each on average. These counts move charge from anions to cations, so they compare only between sites with like neighbours, and to about 0.03 electron. In our tests an imbalance of under 0.2 electron followed the gradient poorly.", "Where the asymmetry is near 1, Vzz's sign and axis say little.", "The remaining notes are on the crystal's structure and ground state.", "The magnetic order is undecided, since the lowest states are too close to rank with confidence."]}, "run_times": {"this_property": ["r²SCAN+rVV10 single point with electric field gradients (76 atoms, 72 k-points, spin-polarised): 99 s on 16 vCPUs (Intel Xeon).", "r²SCAN+rVV10 single point (76 atoms, 72 k-points, spin-polarised): 48 s on 16 vCPUs (AMD EPYC).", "Together these used 39 vCPU-minutes."]}}